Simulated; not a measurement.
{"molecule": "MoO2Cl(OEt)", "what": "The cross section and rate for the ionisation of chloro(ethoxo)dioxomolybdenum by electrons, with its polarisability, in the gas", "formula": "C2H5ClMoO3", "ligands": {"OEt": "ethoxo"}, "about": "Each species is calculated as one molecule in vacuum, in its lowest form found. Molecules are chosen to fill series, and some have never been made.", "series": ["The ions of MoO2ClX, in the gas", "The ions of MoOₙCl(OEt), in the gas"], "method": {"structure": "The lowest form found of the neutral, a singlet, from starts that the learned potential OrbMol-v2 proposed. It was relaxed in ωB97X-D3(BJ), in PySCF.", "cross_section": "The binary-encounter-Bethe (BEB) model of Kim and Rudd (Phys. Rev. A 50, 3954), a formula with no fitted constant, on the binding and kinetic energies of Hartree–Fock orbitals from PySCF 2.15.1. Those are in def2-TZVP. The level with the largest share (68%) of the orbital that ωB97X-D3(BJ)'s ion lacks is moved to ωB97M-V's vertical ionisation energy, as is any that lies above that, and the others keep Hartree–Fock's energies, which are often too deep. The rates depend strongly on those levels, so they're rougher than the peak. It's the total over all the ions that a collision gives, but leaves out excitation followed by autoionisation. Orbitals of like energies are listed together. Atoms beyond Ne have that basis uncontracted, and SBKJC core potentials, after Huo and Kim (Chem. Phys. Lett. 319, 576). Ionisation from those cores is left out.", "on_G₀W₀'s_levels": "The same sum, on ωB97X-D3(BJ)'s orbitals in that basis, with their binding energies from PySCF's G₀W₀ (density-fitted, by analytic continuation), and with no level moved. Each estimates a band of the photoelectron spectrum, without spin–orbit coupling, though beyond about 20 eV a real band often breaks up into satellites. Levels that DFT puts deeper than 40 eV only keep DFT's energies, and are marked so. A level's make-up is Löwdin's, in the free atoms' orbitals.", "dipole_and_polarisability": "ωB97M-V without its VV10 term, in PySCF, with all electrons in x2c-TZVPPall and diffuse functions. The polarisability is the electronic part alone, from the dipole in small static fields."}, "checks_against_measurements": ["On 1 measured peak cross section of a transition metal's compound, BEB on Hartree–Fock's levels is off by 0.30 Å² (2.0%), but that is too few to judge. BEB on G₀W₀'s levels is off by 9.7%.", "The rates, and the cross sections away from the peak, aren't checked.", "On 23 measured first photoelectron bands of transition metals' compounds (mostly closed shells), G₀W₀ is off by a mean of 0.25 eV (2.6%) and at most 0.7 eV, which passes the limit of 5% that was set beforehand. Their deeper levels aren't checked.", "On 16 measured polarisabilities (of hydrides, halides, three metallocenes and OsO4), ωB97M-V is off by a mean of 0.31 Å³ (3.6%), which passes the limit of 6% that was set beforehand, as do its trends. It had no case like this one, so this counts as unchecked."], "doubts": ["Some of these results are doubtful; see the notes after them."], "vertical_ionisation_energy_eV": {"ωB97M-V": 11.29, "PBE0-D3(BJ)": 11.0, "r²SCAN-D4": 10.73, "B2GP-PLYP-D3(BJ)": 11.54, "CCSD(T)": 11.31}, "Hartree–Fock_orbitals_[binding_eV,kinetic_eV,electrons]": [[12.9, 42.8, 2, "moved to the ionisation energy"], [13.0, 34.6, 2], [13.3, 50.6, 2], [13.4, 44.6, 2], [13.7, 56.9, 2], [14.2, 41.2, 2], [15.0, 44.3, 2], [15.3, 38.2, 4], [15.8, 42.6, 2], [16.2, 43.6, 2], [16.9, 59.8, 2], [17.2, 52.6, 2], [17.9, 48.1, 2], [18.7, 43.1, 2], [19.0, 36.8, 2], [23.9, 40.4, 2], [28.4, 40.5, 2], [29.9, 16.0, 2], [34.4, 82.9, 4], [37.3, 71.8, 2], [56.1, 50.2, 6], [87.3, 33.1, 2], [307.0, 435.9, 4], [560.9, 794.6, 6]], "BEB_cross_section_Å²": {"12 eV": 0.0576, "15 eV": 0.713, "20 eV": 3.52, "30 eV": 8.4, "50 eV": 13.1, "70 eV": 14.6, "100 eV": 14.8, "200 eV": 12.5, "500 eV": 7.66, "1000 eV": 4.73}, "its_peak": {"eV": 89, "Å²": 14.9}, "BEB_rate_coefficient_for_Maxwellian_electrons_m³_per_s": {"kT = 2 eV": {"value": 1.1e-16, "with_the_methods'_highest_and_lowest_ionisation_energies": [1.1e-16, 1.3e-16]}, "kT = 3 eV": {"value": 1.4e-15, "with_the_methods'_highest_and_lowest_ionisation_energies": [1.3e-15, 1.5e-15]}, "kT = 5 eV": {"value": 1.2e-14, "with_the_methods'_highest_and_lowest_ionisation_energies": [1.2e-14, 1.3e-14]}, "kT = 10 eV": {"value": 8e-14, "with_the_methods'_highest_and_lowest_ionisation_energies": [8e-14, 8.2e-14]}}, "on_G₀W₀'s_levels": {"G₀W₀_levels_[binding_eV,kinetic_eV,electrons,make-up]": [[11.6, 53.3, 4, "64% O 2p, 26% Cl 3p"], [11.8, 52.9, 2, "59% O 2p"], [12.1, 43.4, 4, "50% Cl 3p, 43% O 2p"], [12.8, 44.1, 2, "48% O 2p, 40% Cl 3p"], [13.8, 42.0, 4, "31% O 2p, 29% C 2p"], [14.2, 39.9, 4, "27% C 2p, 24% O 2p"], [14.6, 46.4, 2, "39% O 2p, 26% Mo 4d"], [14.7, 58.4, 2, "53% O 2p, 30% Mo 4d"], [15.0, 51.6, 2, "51% O 2p, 31% Mo 4d"], [15.8, 46.6, 2, "42% O 2p, 29% C 2p"], [17.1, 38.9, 4, "40% C 2p, 31% O 2p"], [21.4, 42.0, 2, "31% C 2s, 29% H 1s"], [24.8, 16.2, 2, "91% Cl 3s"], [24.9, 42.2, 2, "51% C 2s, 25% H 1s"], [28.4, 84.4, 4, "81% O 2s"], [31.4, 71.7, 2, "65% O 2s"], [49.2, 49.9, 6, "94% Mo 4p", "DFT's"], [76.1, 33.1, 2, "95% Mo 4s", "DFT's"], [280.9, 435.5, 4, "99% C 1s", "DFT's"], [524.2, 793.8, 6, "100% O 1s", "DFT's"]], "BEB_cross_section_Å²": {"12 eV": 0.0666, "15 eV": 1.46, "20 eV": 5.19, "30 eV": 10.8, "50 eV": 15.9, "70 eV": 17.4, "100 eV": 17.4, "200 eV": 14.4, "500 eV": 8.76, "1000 eV": 5.38}, "its_peak": {"eV": 84, "Å²": 17.6}, "BEB_rate_coefficient_for_Maxwellian_electrons_m³_per_s": {"kT = 2 eV": 2e-16, "kT = 3 eV": 2.2e-15, "kT = 5 eV": 1.8e-14, "kT = 10 eV": 1.1e-13}, "agreement": "Its first level, at 11.52 eV, is 2% above ωB97M-V's vertical ionisation energy. Its peak is 18% above that on Hartree–Fock's levels, and its rate at kT = 3 eV is 60% above theirs."}, "in_ωB97M-V": {"dipole_moment_D": 3.81, "mean_polarisability_Å³": 12.9}, "atoms_in_ωB97X-D3(BJ)_Å": "Mo 0.000 0.000 0.000; O 1.214 0.755 0.861; O -1.005 1.168 -0.633; Cl -1.155 -1.373 1.380; C 2.286 -2.489 -0.264; C 2.038 -1.578 -1.451; O 0.743 -0.966 -1.378; H 3.252 -2.988 -0.375; H 1.506 -3.250 -0.195; H 2.309 -1.919 0.669; H 2.057 -2.135 -2.391; H 2.785 -0.780 -1.503", "notes_on_the_results": {"doubts": ["In the reference determinant of B2GP-PLYP-D3(BJ), MoO2Cl(OEt)⁺ at the neutral's structure is a mixture of spins (⟨S²⟩ is 0.95, against 0.75 for a pure doublet), which makes B2GP-PLYP-D3(BJ) less sure."]}, "run_times": ["ωB97X-D3(BJ) relaxations of a neutral species, with its vibrations, and its single points in four functionals and with spin–orbit coupling, and its ions at that structure, its Hartree–Fock orbitals and its dipole in small fields, in PySCF (12 atoms): 1,769 s on 8 vCPUs (AMD EPYC).", "ωB97X-D3(BJ) single points of a neutral and its cation, with the neutral's Hartree–Fock orbitals and G0W0 levels, in PySCF (12 atoms): 112 s on 8 vCPUs (Intel Xeon)."]}